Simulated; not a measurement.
{"formula": "Cs2VO4H", "space_group": "Cmc2_1", "property": "relaxed structure and formation energy", "method": {"name": "r²SCAN", "program": "dft", "known_error": "On oxides and halides in our tests, it missed measured formation enthalpies by 0.07 eV per atom and volumes by 1% on average. Its competing phases and elements may have used any of our builds. Put on one zero, their energies agreed within 0.13 meV per atom in nine of ten, but about one magnetic run in fifty ended in another state."}, "notes": ["A learned potential took the relaxation's first steps, and DFT finished it. No distortion of lower symmetry was looked for, except any that an order of spins or orbitals brings, so the crystal may be unstable against one.", "The hull is built from a list of measured and predicted phases of these elements, in the same method. Most of those were relaxed by a learned potential and then loosely by DFT, which in a few left the potential's cell as it was.", "In our tests the cohesive energies of 22 transition metals missed by 0.4 eV per atom on average, and a compound carries its elements' errors in proportion.", "A label such as Cs1 counts that element's sites, in the structure's order.", "The formation energy is relative to bcc Cs, bcc V, O₂ molecules and H₂ molecules.", "In a chromate or an alkali metal's vanadate, the gap in r²SCAN can be too wide, as four were by 15 to 23% in our tests."], "values": {"formation_energy_eV_per_atom": -2.138, "energy_above_hull_meV_per_atom": 69, "cohesive_energy_eV_per_atom": 4.61, "band_gap_eV": 4.05, "gap_is_direct": true, "least_direct_gap_eV": 4.05, "density_g_per_cm3": 3.68, "volume_Å3_per_atom": 21.5, "magnetic_order": "none", "dimensions_of_bonding": 3, "is_polar": true, "nearest_neighbours_Å": {"O–H": 1.2, "V–O": 1.68, "Cs–O": 2.98}, "neighbours": {"Cs1 and Cs2": "5 O at 2.98 to 3.14 Å", "V": "4 O (2 at 1.68 and 2 at 1.75 Å) [VO₄ tetrahedron]", "O1 and O2": "1 V at 1.68 Å and 3 Cs at 2.98 to 3.01 Å", "O3": "1 H at 1.20 Å, 1 V at 1.75 Å and 2 Cs at 3.12 and 3.14 Å", "H": "2 O at 1.20 Å (172° apart)"}, "shortest_distances_of_other_pairs_Å": {"Cs–V": 3.77}, "lowest_mixture_of_other_formulas": [{"formula": "Cs4V2O7", "space_group": "C2/m", "share_of_atoms": 0.65, "formation_energy_eV_per_atom": -2.471, "structure_is_by_analogy": true}, {"formula": "Cs2VO3(OH)·2H2O", "space_group": "P2_1/c", "share_of_atoms": 0.35, "formation_energy_eV_per_atom": -1.718, "structure_is_by_analogy": true}], "energy_above_that_mixture_meV_per_atom": 69}, "structure": {"cell": {"a": 5.188, "b": 13.027, "c": 10.182}, "sites": [["Cs", "4a", 0, 0.0781, 0], ["Cs", "4a", 0, 0.3652, 0.1615], ["V", "4a", 0, 0.3419, 0.7923], ["O", "4a", 0, 0.2146, 0.7648], ["O", "4a", 0, 0.4052, 0.6481], ["O", "8b", 0.2302, 0.1244, 0.3856], ["H", "4a", 0, 0.1299, 0.3808]], "relaxed_in": "r²SCAN", "before_relaxation": {"source": "a calculated one from the Alexandria database", "space_group": "Cmc2_1", "cell": {"a": 5.223, "b": 13.294, "c": 10.476}, "sites": [["Cs", "4a", 0, 0.0803, 0], ["Cs", "4a", 0, 0.3649, 0.1608], ["V", "4a", 0, 0.3443, 0.7981], ["O", "4a", 0, 0.2169, 0.7707], ["O", "4a", 0, 0.4083, 0.6553], ["O", "8b", 0.2298, 0.1219, 0.392], ["H", "4a", 0, 0.1277, 0.3865]]}}, "notes_on_the_results": {"notes": ["Another structure of this formula, one from the Materials Project in space group Cmc2_1 too, lies 4 meV per atom above the crystal, which counts as a tie, and its volume is about 9% smaller.", "No moments survive from a start with parallel spins.", "The band gap is direct, at a point near k = (0, 0.67, 0). Here k is in the reciprocal axes of the conventional cell."]}, "run_times": {"relaxation_and_ground_state": ["The learned potential PET-OMat, first guess at the structure, which DFT may not use (16 atoms): 12 s on 4 vCPUs (Intel Xeon).", "r²SCAN single point, 2 runs (16 atoms): 31 s (120 k-points) and 38 s (45 k-points, spin-polarised) on 4 vCPUs (Intel Xeon).", "r²SCAN relaxation (16 atoms, 45 k-points, 8 steps): 15 s on 16 vCPUs (Intel Xeon).", "r²SCAN single point with band energies (16 atoms, 45 k-points, bands at 49 k-points): 8 s on 16 vCPUs (Intel Xeon).", "r²SCAN single point with band energies, 2 runs (16 atoms, 45 k-points): 24 s (bands at 11 k-points) and 29 s (bands at 14 k-points) on 4 vCPUs (Intel Xeon).", "Together these used 15 vCPU-minutes."]}}